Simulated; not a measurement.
{"material": "amorphous Zr₀.₇Si₀.₃O₂ on Si", "family": "amorphous oxides melted in DFT on cubic channels", "design": {"channel": "Si", "host": "Zr", "guest": "Si", "share": 0.3, "nitrogen": 0}, "what": "one periodic stack of amorphous Zr₀.₇Si₀.₃O₂ and Si(001), with two interfaces", "formula": "Zr28O96Si100", "method": "A stack is periodic, with two abrupt interfaces on Si(001), and has no native oxide, interlayer, hydrogen or fixed charge. The insulator has just enough extra anions to take the electrons of the faces' cut bonds. The insulator was first melted and quenched between the faces by the learned potential PET-MAD. It was melted again by Langevin dynamics in r²SCAN (420 eV, Γ point, steps of 3 fs, every mass set to 25 u), for 3.6 ps at 4500 K, and cooled over 8.1 ps. The channel was held as the potential had left it, and its outer three planes were freed below 1100 K. Then r²SCAN relaxed it for up to about eight steps at one k-point, with the channel's inner planes held, and lined up the two sides by the potentials at their atoms. The insulator's edges are medians over 6 cells of the glass alone, which PET-MAD quenched and r²SCAN relaxed. They are from PBE0 with 1/ε∞ of exact exchange, in one snapshot of PET-MAD's zero-point and 300 K vibrations. The channel's edges are HSE06's at r²SCAN's lattice, with the valence edge raised as spin–orbit coupling raises r²SCAN's. The code is our DFT code, but for the channel's lattice and spin–orbit shift and the glass's ε∞, which are VASP's.", "check_against_measurements": {"summary": "This method failed its check, on eight pairs whose measured values were already known, all by internal photoemission in one group. The insulator's conduction edge over the channel's valence edge was 0.46 eV off about its mean miss (root mean square), where 0.35 was asked. The same stacks gave about 0.6 without the DFT melt, and one value for every pair would give 0.22. The edge lay 0.4 eV too low on silicon, on average, with ZrO₂'s 0.9 eV too low, and 0.4 eV too high on Ge and GaAs. Barriers for holes weren't scored. The channel's gap, which the barrier for electrons subtracts, is unchecked, as are the density, the permittivity and the bonds.", "properties": {}}, "caveats": ["The channel's faces keep much of the shape that the potential gave them. In trials, about three quarters of silicon's bonds to the insulator outlasted the DFT melt, and a third of Ge's and GaAs's. A silica-rich glass may melt only in part, as half or more of a silica layer's bonds outlasted it too.", "A stack has a gap if r²SCAN gives it over 0.3 eV at its one k-point. The others are averaged in, and the mean is unsound if they are the majority.", "By our own rule, a cell is partly crystallised if its cations' strongest Bragg peak is over half a perfect crystal's. Glassy ones have 0.15 to 0.4 of it, and some lie between.", "The hybrid's gaps of these glasses can miss those of real films by about 2 eV either way. Silica's is 9.9 eV against a measured 8.9 (Afanas'ev and Stesmans, 2000)."], "against_photoemission": "This very pair wasn't compared. In the check's ZrO₂ on Si, the insulator's conduction edge over the channel's valence edge is 0.56 eV below the median of 3 series of measurements (whose values span 1.0 eV), and the barrier for holes is 0.21 eV above the median of 3 series of measurements (whose values span 0.6 eV). This design may miss by another amount.", "this_stack": {"electron_barrier_ev": 1.388, "hole_barrier_ev": 3.72, "r2scan_gap_at_one_k_point_ev": 0.65}, "mean_of_all_stacks": {"electron_barrier_ev": 1.53, "hole_barrier_ev": 3.577, "percent_with_a_gap": 100.0}, "partly_crystallised": false, "strongest_bragg_peak_of_the_cations": 0.223, "mean_atom_of_the_channel_faces": {"bonds_to_insulator_anions": 2.0, "bonds_to_insulator_cations": 0.0, "bonds_along_the_face": 0.0, "share_with_under_four_bonds": 0.0}, "largest_force_left_ev_angstrom": 0.078, "without_the_dft_melt": {"electron_barrier_ev": null, "hole_barrier_ev": null, "why_null": "On silicon, melts by this potential put the conduction edges of Al₂O₃, AlN and ZrO₂ 0.9 to 1.7 eV below those from internal photoemission, so such melts' barriers are left null where the cations are mostly Al or mostly Zr."}, "share_of_face_bonds_that_outlasted_the_dft_melt": 0.78, "share_of_insulator_bonds_that_outlasted_it": 0.18, "oxygen_oxygen_bonds": 0, "structure_from_learned_potential": {"lattice_angstrom": [[10.88, 0.0, 0.0], [0.0, 10.88, 0.0], [0.0, 0.0, 31.816]], "sites_fractional": [["Si", 0.0121, 0.0254, 0.4255], ["Si", 0.2266, 0.2208, 0.4279], ["Si", 0.0049, 0.5186, 0.4281], ["Si", 0.2167, 0.7243, 0.4345], ["Si", 0.521, 0.0235, 0.4262], ["Si", 0.7278, 0.2324, 0.4232], ["Si", 0.5219, 0.513, 0.4204], ["Si", 0.724, 0.7184, 0.4297], ["Si", 0.1231, 0.3754, 0.3883], ["Si", 0.3726, 0.1225, 0.3847], ["Si", 0.1232, 0.8732, 0.3885], ["Si", 0.3665, 0.6277, 0.3878], ["Si", 0.6281, 0.3743, 0.3794], ["Si", 0.8736, 0.1276, 0.3821], ["Si", 0.6247, 0.8709, 0.3871], ["Si", 0.8694, 0.6248, 0.3844], ["Si", 0.0012, 0.254, 0.3421], ["Si", 0.248, 0.9949, 0.3431], ["Si", 0.9987, 0.7515, 0.3433], ["Si", 0.249, 0.4984, 0.3436], ["Si", 0.4957, 0.2484, 0.3411], ["Si", 0.7487, 0.9954, 0.3423], ["Si", 0.4952, 0.7504, 0.3437], ["Si", 0.7531, 0.5006, 0.3399], ["Si", 0.125, 0.125, 0.2992], ["Si", 0.375, 0.375, 0.2992], ["Si", 0.125, 0.625, 0.2992], ["Si", 0.375, 0.875, 0.2992], ["Si", 0.625, 0.125, 0.2992], ["Si", 0.875, 0.375, 0.2992], ["Si", 0.625, 0.625, 0.2992], ["Si", 0.875, 0.875, 0.2992], ["Si", 0.0, 0.0, 0.2565], ["Si", 0.25, 0.25, 0.2565], ["Si", 0.0, 0.5, 0.2565], ["Si", 0.25, 0.75, 0.2565], ["Si", 0.5, 0.0, 0.2565], ["Si", 0.75, 0.25, 0.2565], ["Si", 0.5, 0.5, 0.2565], ["Si", 0.75, 0.75, 0.2565], ["Si", 0.125, 0.375, 0.2137], ["Si", 0.375, 0.125, 0.2137], ["Si", 0.125, 0.875, 0.2137], ["Si", 0.375, 0.625, 0.2137], ["Si", 0.625, 0.375, 0.2137], ["Si", 0.875, 0.125, 0.2137], ["Si", 0.625, 0.875, 0.2137], ["Si", 0.875, 0.625, 0.2137], ["Si", 0.0, 0.25, 0.171], ["Si", 0.25, 0.0, 0.171], ["Si", 0.0, 0.75, 0.171], ["Si", 0.25, 0.5, 0.171], ["Si", 0.5, 0.25, 0.171], ["Si", 0.75, 0.0, 0.171], ["Si", 0.5, 0.75, 0.171], ["Si", 0.75, 0.5, 0.171], ["Si", 0.125, 0.125, 0.1282], ["Si", 0.375, 0.375, 0.1282], ["Si", 0.125, 0.625, 0.1282], ["Si", 0.375, 0.875, 0.1282], ["Si", 0.625, 0.125, 0.1282], ["Si", 0.875, 0.375, 0.1282], ["Si", 0.625, 0.625, 0.1282], ["Si", 0.875, 0.875, 0.1282], ["Si", 0.005, 0.992, 0.0839], ["Si", 0.248, 0.2544, 0.0853], ["Si", 0.9981, 0.5017, 0.0854], ["Si", 0.2601, 0.7464, 0.0831], ["Si", 0.4961, 0.9991, 0.0852], ["Si", 0.7581, 0.2433, 0.0846], ["Si", 0.5032, 0.4949, 0.084], ["Si", 0.7506, 0.7545, 0.0858], ["Si", 0.1141, 0.3707, 0.0419], ["Si", 0.3797, 0.1348, 0.0435], ["Si", 0.1444, 0.8798, 0.0399], ["Si", 0.379, 0.6127, 0.0377], ["Si", 0.6391, 0.3742, 0.0426], ["Si", 0.8737, 0.107, 0.04], ["Si", 0.6166, 0.8683, 0.0426], ["Si", 0.8886, 0.6434, 0.0437], ["Si", 0.0122, 0.219, 0.9988], ["Si", 0.2411, 0.0377, 0.9975], ["Si", 0.0439, 0.7361, 0.9975], ["Si", 0.2244, 0.5044, 0.9981], ["Si", 0.5319, 0.2298, 0.001], ["Si", 0.7187, 0.0047, 0.9977], ["Si", 0.5336, 0.7144, 0.9962], ["Si", 0.7535, 0.5256, 0.0054], ["O", 0.9376, 0.3001, 0.5303], ["O", 0.1202, 0.122, 0.4403], ["O", 0.5628, 0.355, 0.7057], ["O", 0.5083, 0.7618, 0.9479], ["O", 0.6723, 0.2024, 0.7621], ["O", 0.1011, 0.6274, 0.4418], ["Si", 0.179, 0.4841, 0.773], ["O", 0.1023, 0.495, 0.5641], ["O", 0.7191, 0.9245, 0.7254], ["O", 0.6863, 0.7138, 0.7936], ["O", 0.2176, 0.0482, 0.7523], ["Zr", 0.1378, 0.5114, 0.8752], ["O", 0.6238, 0.1302, 0.4355], ["O", 0.607, 0.4674, 0.7976], ["O", 0.1144, 0.1154, 0.6819], ["O", 0.2662, 0.4936, 0.4899], ["O", 0.371, 0.4426, 0.6593], ["O", 0.3161, 0.9605, 0.682], ["O", 0.93, 0.9282, 0.5561], ["Zr", 0.2205, 0.6271, 0.5295], ["O", 0.324, 0.2065, 0.6972], ["Zr", 0.3744, 0.3643, 0.723], ["O", 0.6504, 0.6208, 0.9851], ["O", 0.2641, 0.0241, 0.8413], ["O", 0.7476, 0.4565, 0.5251], ["O", 0.9942, 0.149, 0.6106], ["O", 0.8522, 0.1232, 0.8618], ["O", 0.5141, 0.7959, 0.7507], ["O", 0.8451, 0.4769, 0.9691], ["O", 0.8911, 0.0344, 0.6737], ["Si", 0.8722, 0.9796, 0.8509], ["O", 0.9342, 0.0022, 0.8037], ["Zr", 0.0189, 0.3144, 0.5863], ["O", 0.1045, 0.1874, 0.8149], ["Zr", 0.2214, 0.7997, 0.6562], ["Si", 0.9844, 0.7765, 0.9042], ["O", 0.794, 0.3176, 0.6915], ["Si", 0.016, 0.0545, 0.649], ["O", 0.1498, 0.6072, 0.7467], ["O", 0.6445, 0.4228, 0.6348], ["Zr", 0.9971, 0.3341, 0.7064], ["Si", 0.2492, 0.0807, 0.7034], ["O", 0.6565, 0.1669, 0.6584], ["O", 0.4462, 0.0689, 0.5472], ["Zr", 0.5056, 0.6097, 0.7756], ["O", 0.0712, 0.7292, 0.5497], ["Zr", 0.2934, 0.2125, 0.8286], ["O", 0.3283, 0.5915, 0.5775], ["Zr", 0.3695, 0.9879, 0.8956], ["O", 0.467, 0.977, 0.4711], ["Zr", 0.381, 0.3573, 0.9114], ["O", 0.6255, 0.1189, 0.9866], ["Zr", 0.4583, 0.7764, 0.5955], ["O", 0.1069, 0.8084, 0.7889], ["O", 0.4762, 0.2882, 0.9592], ["O", 0.5005, 0.8308, 0.5373], ["Zr", 0.579, 0.8571, 0.8144], ["O", 0.264, 0.4295, 0.9568], ["O", 0.3258, 0.4601, 0.7829], ["O", 0.6197, 0.613, 0.4394], ["O", 0.9171, 0.4542, 0.7394], ["O", 0.3153, 0.0083, 0.9544], ["O", 0.5371, 0.031, 0.8027], ["Zr", 0.1094, 0.9161, 0.5652], ["O", 0.2579, 0.7544, 0.4824], ["Si", 0.8895, 0.3833, 0.9324], ["O", 0.4163, 0.3392, 0.5335], ["Zr", 0.9214, 0.2125, 0.8111], ["Si", 0.6587, 0.3106, 0.668], ["O", 0.9238, 0.7195, 0.74], ["O", 0.9802, 0.9081, 0.8774], ["O", 0.3218, 0.5493, 0.8902], ["Zr", 0.7562, 0.0985, 0.7091], ["O", 0.1267, 0.1294, 0.9844], ["O", 0.8868, 0.4519, 0.6007], ["Zr", 0.4211, 0.6996, 0.8886], ["O", 0.5265, 0.8884, 0.879], ["O", 0.7396, 0.927, 0.9544], ["O", 0.9351, 0.9814, 0.4661], ["O", 0.8466, 0.7207, 0.9051], ["Zr", 0.5417, 0.574, 0.6711], ["O", 0.2902, 0.2581, 0.4748], ["Zr", 0.7179, 0.5255, 0.5824], ["O", 0.7462, 0.8983, 0.8526], ["Zr", 0.8231, 0.9117, 0.5083], ["O", 0.5295, 0.9079, 0.6291], ["O", 0.1635, 0.3701, 0.738], ["O", 0.0777, 0.3867, 0.6484], ["O", 0.9126, 0.1975, 0.7464], ["O", 0.1768, 0.0601, 0.5366], ["O", 0.2175, 0.2926, 0.5861], ["Si", 0.8503, 0.3788, 0.4992], ["O", 0.4743, 0.4189, 0.4568], ["Si", 0.521, 0.9681, 0.5196], ["O", 0.0816, 0.9302, 0.6297], ["O", 0.1335, 0.6362, 0.6361], ["Si", 0.0704, 0.7341, 0.7465], ["O", 0.938, 0.2603, 0.9565], ["O", 0.6194, 0.6424, 0.8817], ["O", 0.0151, 0.8061, 0.9534], ["Zr", 0.7405, 0.3971, 0.7547], ["O", 0.7823, 0.2875, 0.4664], ["O", 0.4451, 0.7186, 0.8244], ["Zr", 0.1261, 0.9832, 0.8007], ["O", 0.939, 0.469, 0.4708], ["O", 0.6331, 0.7369, 0.6797], ["O", 0.5236, 0.4028, 0.8764], ["Si", 0.5365, 0.1329, 0.7659], ["Zr", 0.5123, 0.8912, 0.6912], ["O", 0.6673, 0.9966, 0.5175], ["O", 0.2942, 0.8243, 0.8925], ["O", 0.5656, 0.6225, 0.6051], ["Zr", 0.9897, 0.6149, 0.5946], ["Zr", 0.3098, 0.1846, 0.5434], ["O", 0.8148, 0.3665, 0.8141], ["O", 0.4283, 0.5586, 0.7222], ["O", 0.0771, 0.6825, 0.8826], ["O", 0.7748, 0.373, 0.9011], ["O", 0.1324, 0.6191, 0.9848], ["Zr", 0.6875, 0.8034, 0.9108], ["O", 0.0055, 0.4357, 0.9069], ["O", 0.2358, 0.3386, 0.8685], ["O", 0.2708, 0.834, 0.5916], ["O", 0.7794, 0.7627, 0.4743], ["O", 0.3942, 0.7276, 0.6612], ["Zr", 0.6772, 0.4685, 0.8598], ["Zr", 0.745, 0.7409, 0.7338], ["O", 0.8187, 0.6743, 0.5839], ["O", 0.0976, 0.4789, 0.8149], ["O", 0.5287, 0.0625, 0.721], ["O", 0.4241, 0.2312, 0.7763], ["Zr", 0.2406, 0.4678, 0.6187], ["Si", 0.3675, 0.3878, 0.4897], ["O", 0.3957, 0.177, 0.8808], ["O", 0.6722, 0.5603, 0.726], ["O", 0.1207, 0.8112, 0.7069]]}, "structure_after_r2scan_melt": {"lattice_angstrom": [[10.88, 0.0, 0.0], [0.0, 10.88, 0.0], [0.0, 0.0, 31.816]], "sites_fractional": [["Si", 0.0255, 0.0238, 0.4308], ["Si", 0.2326, 0.2317, 0.4293], ["Si", 0.0128, 0.5222, 0.4275], ["Si", 0.229, 0.7215, 0.4307], ["Si", 0.5161, 0.0295, 0.4275], ["Si", 0.7263, 0.2329, 0.4253], ["Si", 0.5259, 0.5238, 0.4241], ["Si", 0.7325, 0.7257, 0.424], ["Si", 0.1235, 0.3754, 0.3875], ["Si", 0.3738, 0.1311, 0.3844], ["Si", 0.1258, 0.874, 0.3884], ["Si", 0.3745, 0.6283, 0.3853], ["Si", 0.6275, 0.3761, 0.3834], ["Si", 0.8773, 0.1246, 0.3873], ["Si", 0.6236, 0.8794, 0.3873], ["Si", 0.876, 0.625, 0.3827], ["Si", 0.9987, 0.2488, 0.3431], ["Si", 0.2528, 0.9971, 0.3434], ["Si", 0.9991, 0.7533, 0.342], ["Si", 0.2501, 0.4992, 0.3428], ["Si", 0.4987, 0.2523, 0.3408], ["Si", 0.7515, 0.0001, 0.3427], ["Si", 0.499, 0.7563, 0.3424], ["Si", 0.7545, 0.4989, 0.3407], ["Si", 0.125, 0.125, 0.2992], ["Si", 0.375, 0.375, 0.2992], ["Si", 0.125, 0.625, 0.2992], ["Si", 0.375, 0.875, 0.2992], ["Si", 0.625, 0.125, 0.2992], ["Si", 0.875, 0.375, 0.2992], ["Si", 0.625, 0.625, 0.2992], ["Si", 0.875, 0.875, 0.2992], ["Si", 0.0, 0.0, 0.2565], ["Si", 0.25, 0.25, 0.2565], ["Si", 0.0, 0.5, 0.2565], ["Si", 0.25, 0.75, 0.2565], ["Si", 0.5, 0.0, 0.2565], ["Si", 0.75, 0.25, 0.2565], ["Si", 0.5, 0.5, 0.2565], ["Si", 0.75, 0.75, 0.2565], ["Si", 0.125, 0.375, 0.2137], ["Si", 0.375, 0.125, 0.2137], ["Si", 0.125, 0.875, 0.2137], ["Si", 0.375, 0.625, 0.2137], ["Si", 0.625, 0.375, 0.2137], ["Si", 0.875, 0.125, 0.2137], ["Si", 0.625, 0.875, 0.2137], ["Si", 0.875, 0.625, 0.2137], ["Si", 0.0, 0.25, 0.171], ["Si", 0.25, 0.0, 0.171], ["Si", 0.0, 0.75, 0.171], ["Si", 0.25, 0.5, 0.171], ["Si", 0.5, 0.25, 0.171], ["Si", 0.75, 0.0, 0.171], ["Si", 0.5, 0.75, 0.171], ["Si", 0.75, 0.5, 0.171], ["Si", 0.125, 0.125, 0.1282], ["Si", 0.375, 0.375, 0.1282], ["Si", 0.125, 0.625, 0.1282], ["Si", 0.375, 0.875, 0.1282], ["Si", 0.625, 0.125, 0.1282], ["Si", 0.875, 0.375, 0.1282], ["Si", 0.625, 0.625, 0.1282], ["Si", 0.875, 0.875, 0.1282], ["Si", 0.9889, 0.0088, 0.0857], ["Si", 0.2481, 0.2549, 0.0847], ["Si", 0.9965, 0.4979, 0.0844], ["Si", 0.2296, 0.7774, 0.0843], ["Si", 0.4962, 0.9996, 0.0845], ["Si", 0.742, 0.2605, 0.0847], ["Si", 0.5102, 0.4858, 0.0842], ["Si", 0.7482, 0.7502, 0.0834], ["Si", 0.1217, 0.3791, 0.0404], ["Si", 0.3658, 0.1242, 0.0431], ["Si", 0.1037, 0.8886, 0.0383], ["Si", 0.3666, 0.6357, 0.0161], ["Si", 0.6231, 0.3745, 0.0338], ["Si", 0.8664, 0.1357, 0.0453], ["Si", 0.615, 0.8751, 0.0412], ["Si", 0.8732, 0.6165, 0.0399], ["Si", 0.0083, 0.2353, 0.0001], ["Si", 0.2203, 0.0359, 0.9984], ["Si", 0.0154, 0.7225, 0.9985], ["Si", 0.2127, 0.5098, 0.9887], ["Si", 0.5109, 0.2171, 0.9972], ["Si", 0.7279, 0.0242, 0.0039], ["Si", 0.5304, 0.7435, 0.9856], ["Si", 0.7269, 0.5266, 0.9919], ["O", 0.7779, 0.2995, 0.4666], ["O", 0.1279, 0.1296, 0.4458], ["O", 0.6623, 0.0647, 0.6451], ["O", 0.4698, 0.5255, 0.9071], ["O", 0.4529, 0.7378, 0.7478], ["O", 0.1221, 0.6184, 0.4428], ["Si", 0.2069, 0.4178, 0.6529], ["O", 0.9891, 0.1637, 0.5912], ["O", 0.9805, 0.967, 0.9067], ["O", 0.9948, 0.6605, 0.6493], ["O", 0.0554, 0.404, 0.6493], ["Zr", 0.0207, 0.7417, 0.7705], ["O", 0.6227, 0.1326, 0.4401], ["O", 0.233, 0.426, 0.7036], ["O", 0.6529, 0.5248, 0.7341], ["O", 0.9049, 0.9728, 0.5536], ["O", 0.6866, 0.2516, 0.7063], ["O", 0.5632, 0.9005, 0.6892], ["O", 0.5363, 0.3152, 0.6196], ["Zr", 0.5249, 0.9456, 0.625], ["O", 0.6635, 0.9032, 0.8125], ["Zr", 0.4293, 0.6426, 0.6153], ["O", 0.507, 0.7849, 0.9366], ["O", 0.3065, 0.1758, 0.8807], ["O", 0.9734, 0.2652, 0.5161], ["O", 0.7594, 0.2369, 0.5873], ["O", 0.3853, 0.7094, 0.8203], ["O", 0.7862, 0.7033, 0.6811], ["O", 0.7354, 0.4947, 0.9416], ["O", 0.9924, 0.8308, 0.7084], ["Si", 0.9639, 0.0713, 0.871], ["O", 0.821, 0.0763, 0.8573], ["Zr", 0.1648, 0.5777, 0.5548], ["O", 0.5245, 0.1352, 0.8145], ["Zr", 0.3512, 0.3384, 0.7435], ["Si", 0.8781, 0.884, 0.9314], ["O", 0.0069, 0.0984, 0.7375], ["Si", 0.9123, 0.7714, 0.6682], ["O", 0.1591, 0.9887, 0.6452], ["O", 0.2803, 0.2942, 0.6343], ["Zr", 0.6128, 0.7223, 0.7108], ["Si", 0.409, 0.0957, 0.7864], ["O", 0.4381, 0.4586, 0.7737], ["O", 0.5802, 0.7647, 0.6044], ["Zr", 0.1107, 0.5289, 0.8645], ["O", 0.8983, 0.9006, 0.6407], ["Zr", 0.4027, 0.7035, 0.8854], ["O", 0.0517, 0.7105, 0.5319], ["Zr", 0.6797, 0.1953, 0.8477], ["O", 0.4465, 0.9878, 0.4709], ["Zr", 0.3753, 0.3648, 0.9057], ["O", 0.6162, 0.1143, 0.9868], ["Zr", 0.3801, 0.8803, 0.5139], ["O", 0.2051, 0.7776, 0.7704], ["O", 0.4452, 0.2346, 0.9499], ["O", 0.5406, 0.7989, 0.5235], ["Zr", 0.4133, 0.0535, 0.9097], ["O", 0.2504, 0.4298, 0.9473], ["O", 0.2427, 0.3944, 0.8602], ["O", 0.6331, 0.62, 0.439], ["O", 0.5988, 0.0591, 0.8919], ["O", 0.7911, 0.3235, 0.8868], ["O", 0.7291, 0.5131, 0.8218], ["Zr", 0.035, 0.0871, 0.5318], ["O", 0.2865, 0.7772, 0.4743], ["Si", 0.9229, 0.3249, 0.9107], ["O", 0.2989, 0.2831, 0.4722], ["Zr", 0.6546, 0.4889, 0.8847], ["Si", 0.4223, 0.2567, 0.6457], ["O", 0.8816, 0.8506, 0.7848], ["O", 0.2254, 0.6519, 0.8865], ["O", 0.4125, 0.5703, 0.0586], ["Zr", 0.5629, 0.6013, 0.7931], ["O", 0.1153, 0.1412, 0.9838], ["O", 0.482, 0.323, 0.5264], ["Zr", 0.1609, 0.2292, 0.8389], ["O", 0.2889, 0.7476, 0.0368], ["O", 0.8003, 0.9702, 0.9634], ["O", 0.9841, 0.9751, 0.4782], ["O", 0.7834, 0.8251, 0.899], ["Zr", 0.6305, 0.423, 0.6827], ["O", 0.1819, 0.979, 0.5428], ["Zr", 0.9215, 0.3365, 0.5913], ["O", 0.3755, 0.9504, 0.7871], ["Zr", 0.9126, 0.8121, 0.5143], ["O", 0.9097, 0.3737, 0.7307], ["O", 0.4368, 0.1101, 0.654], ["O", 0.3984, 0.9672, 0.5756], ["O", 0.7349, 0.0293, 0.7462], ["O", 0.774, 0.7491, 0.549], ["O", 0.3756, 0.8171, 0.6394], ["Si", 0.8764, 0.3665, 0.4978], ["O", 0.4547, 0.4699, 0.465], ["Si", 0.6449, 0.8097, 0.5599], ["O", 0.7959, 0.4344, 0.6478], ["O", 0.0366, 0.4581, 0.5677], ["Si", 0.3488, 0.7983, 0.7799], ["O", 0.9259, 0.2899, 0.961], ["O", 0.9517, 0.5909, 0.7421], ["O", 0.9544, 0.7792, 0.9556], ["Zr", 0.9328, 0.5083, 0.683], ["O", 0.7983, 0.4172, 0.5388], ["O", 0.5867, 0.6757, 0.8589], ["Zr", 0.2426, 0.8954, 0.6007], ["O", 0.9452, 0.4744, 0.4707], ["O", 0.5223, 0.5781, 0.6659], ["O", 0.5591, 0.3308, 0.8724], ["Si", 0.7386, 0.8805, 0.7684], ["Zr", 0.8534, 0.196, 0.7368], ["O", 0.667, 0.9538, 0.576], ["O", 0.4285, 0.8955, 0.8752], ["O", 0.2818, 0.4752, 0.5229], ["Zr", 0.6127, 0.3787, 0.5645], ["Zr", 0.0156, 0.0099, 0.6832], ["O", 0.0075, 0.6121, 0.8191], ["O", 0.4402, 0.146, 0.7392], ["O", 0.1077, 0.6166, 0.9791], ["O", 0.649, 0.6538, 0.9896], ["O", 0.9922, 0.4537, 0.9026], ["Zr", 0.6299, 0.8793, 0.8713], ["O", 0.0053, 0.2132, 0.8883], ["O", 0.0705, 0.0679, 0.8353], ["O", 0.2813, 0.7249, 0.571], ["O", 0.8146, 0.7761, 0.4632], ["O", 0.7932, 0.2728, 0.7964], ["Zr", 0.5939, 0.0836, 0.7045], ["Zr", 0.8907, 0.4521, 0.7906], ["O", 0.5377, 0.5355, 0.5768], ["O", 0.0435, 0.3682, 0.8163], ["O", 0.4558, 0.3302, 0.6902], ["O", 0.2932, 0.1991, 0.792], ["Zr", 0.8148, 0.064, 0.6074], ["Si", 0.3772, 0.3886, 0.4974], ["O", 0.3038, 0.9984, 0.9574], ["O", 0.8898, 0.1341, 0.6677], ["O", 0.2583, 0.5291, 0.6235]]}, "structure_after_r2scan": {"lattice_angstrom": [[10.88, 0.0, 0.0], [0.0, 10.88, 0.0], [0.0, 0.0, 31.816]], "sites_fractional": [["Si", 0.0311, 0.023, 0.4316], ["Si", 0.2363, 0.2309, 0.4291], ["Si", 0.0167, 0.5189, 0.4286], ["Si", 0.2279, 0.7234, 0.4306], ["Si", 0.5166, 0.0301, 0.4282], ["Si", 0.726, 0.2312, 0.4263], ["Si", 0.5264, 0.5272, 0.4254], ["Si", 0.7367, 0.7258, 0.4253], ["Si", 0.1257, 0.3741, 0.3877], ["Si", 0.3745, 0.1275, 0.3843], ["Si", 0.1272, 0.8736, 0.3883], ["Si", 0.3746, 0.6277, 0.386], ["Si", 0.6247, 0.3761, 0.3841], ["Si", 0.8792, 0.1234, 0.3886], ["Si", 0.6234, 0.8766, 0.3884], ["Si", 0.8766, 0.6208, 0.3834], ["Si", 0.9995, 0.2506, 0.3435], ["Si", 0.2502, 0.9975, 0.3428], ["Si", 0.0007, 0.7525, 0.3427], ["Si", 0.2513, 0.4986, 0.3432], ["Si", 0.4984, 0.2523, 0.3414], ["Si", 0.7518, 0.9987, 0.344], ["Si", 0.4993, 0.7541, 0.343], ["Si", 0.7516, 0.4974, 0.341], ["Si", 0.125, 0.125, 0.2992], ["Si", 0.375, 0.375, 0.2992], ["Si", 0.125, 0.625, 0.2992], ["Si", 0.375, 0.875, 0.2992], ["Si", 0.625, 0.125, 0.2992], ["Si", 0.875, 0.375, 0.2992], ["Si", 0.625, 0.625, 0.2992], ["Si", 0.875, 0.875, 0.2992], ["Si", 0.0, 0.0, 0.2565], ["Si", 0.25, 0.25, 0.2565], ["Si", 0.0, 0.5, 0.2565], ["Si", 0.25, 0.75, 0.2565], ["Si", 0.5, 0.0, 0.2565], ["Si", 0.75, 0.25, 0.2565], ["Si", 0.5, 0.5, 0.2565], ["Si", 0.75, 0.75, 0.2565], ["Si", 0.125, 0.375, 0.2137], ["Si", 0.375, 0.125, 0.2137], ["Si", 0.125, 0.875, 0.2137], ["Si", 0.375, 0.625, 0.2137], ["Si", 0.625, 0.375, 0.2137], ["Si", 0.875, 0.125, 0.2137], ["Si", 0.625, 0.875, 0.2137], ["Si", 0.875, 0.625, 0.2137], ["Si", 0.0, 0.25, 0.171], ["Si", 0.25, 0.0, 0.171], ["Si", 0.0, 0.75, 0.171], ["Si", 0.25, 0.5, 0.171], ["Si", 0.5, 0.25, 0.171], ["Si", 0.75, 0.0, 0.171], ["Si", 0.5, 0.75, 0.171], ["Si", 0.75, 0.5, 0.171], ["Si", 0.125, 0.125, 0.1282], ["Si", 0.375, 0.375, 0.1282], ["Si", 0.125, 0.625, 0.1282], ["Si", 0.375, 0.875, 0.1282], ["Si", 0.625, 0.125, 0.1282], ["Si", 0.875, 0.375, 0.1282], ["Si", 0.625, 0.625, 0.1282], ["Si", 0.875, 0.875, 0.1282], ["Si", 0.9895, 0.0067, 0.0856], ["Si", 0.2493, 0.2546, 0.085], ["Si", 0.9994, 0.4982, 0.0847], ["Si", 0.2295, 0.7763, 0.0847], ["Si", 0.497, 0.9989, 0.085], ["Si", 0.7459, 0.2571, 0.0848], ["Si", 0.5134, 0.485, 0.0856], ["Si", 0.7505, 0.7481, 0.0833], ["Si", 0.1248, 0.3778, 0.0405], ["Si", 0.3696, 0.1251, 0.0433], ["Si", 0.1044, 0.8888, 0.0392], ["Si", 0.371, 0.637, 0.0158], ["Si", 0.6262, 0.3697, 0.0354], ["Si", 0.8703, 0.1339, 0.0445], ["Si", 0.6198, 0.8737, 0.041], ["Si", 0.8752, 0.6165, 0.0398], ["Si", 0.0121, 0.2335, 0.0005], ["Si", 0.2224, 0.033, 0.9989], ["Si", 0.019, 0.7217, 0.9988], ["Si", 0.2177, 0.5082, 0.9892], ["Si", 0.5158, 0.2128, 0.9978], ["Si", 0.7319, 0.0209, 0.0046], ["Si", 0.536, 0.7433, 0.9863], ["Si", 0.7299, 0.521, 0.9932], ["O", 0.7738, 0.2982, 0.4694], ["O", 0.1351, 0.128, 0.4477], ["O", 0.6733, 0.0521, 0.6468], ["O", 0.4751, 0.5237, 0.9084], ["O", 0.4539, 0.7283, 0.7492], ["O", 0.1205, 0.6212, 0.4436], ["Si", 0.216, 0.4086, 0.6527], ["O", 0.0031, 0.1601, 0.5918], ["O", 0.9861, 0.9727, 0.9081], ["O", 0.0011, 0.651, 0.6525], ["O", 0.0646, 0.3903, 0.6499], ["Zr", 0.0227, 0.738, 0.7719], ["O", 0.6238, 0.1296, 0.4417], ["O", 0.24, 0.414, 0.7039], ["O", 0.656, 0.5156, 0.7346], ["O", 0.9162, 0.9684, 0.5545], ["O", 0.6927, 0.2418, 0.7072], ["O", 0.5679, 0.8935, 0.6913], ["O", 0.5469, 0.3108, 0.6209], ["Zr", 0.5342, 0.9352, 0.626], ["O", 0.6649, 0.8983, 0.8146], ["Zr", 0.4381, 0.6331, 0.6149], ["O", 0.5265, 0.7842, 0.937], ["O", 0.3119, 0.1758, 0.882], ["O", 0.9696, 0.255, 0.5176], ["O", 0.7666, 0.2271, 0.5878], ["O", 0.3932, 0.7054, 0.8218], ["O", 0.7902, 0.6966, 0.6834], ["O", 0.741, 0.4933, 0.9427], ["O", 0.9947, 0.8223, 0.71], ["Si", 0.9688, 0.0755, 0.872], ["O", 0.8277, 0.0806, 0.8577], ["Zr", 0.1685, 0.5756, 0.5557], ["O", 0.5273, 0.1302, 0.8162], ["Zr", 0.3596, 0.3307, 0.7442], ["Si", 0.8866, 0.8854, 0.932], ["O", 0.0134, 0.095, 0.7391], ["Si", 0.9161, 0.7639, 0.6694], ["O", 0.165, 0.9802, 0.6477], ["O", 0.2937, 0.2881, 0.6351], ["Zr", 0.6175, 0.7142, 0.7129], ["Si", 0.4141, 0.0883, 0.7872], ["O", 0.4445, 0.4496, 0.7753], ["O", 0.5828, 0.7576, 0.6019], ["Zr", 0.1184, 0.5279, 0.8649], ["O", 0.9042, 0.8897, 0.6419], ["Zr", 0.4097, 0.6994, 0.8864], ["O", 0.0513, 0.7012, 0.5325], ["Zr", 0.681, 0.1931, 0.8489], ["O", 0.4408, 0.9953, 0.4711], ["Zr", 0.3825, 0.3602, 0.907], ["O", 0.6216, 0.1098, 0.9858], ["Zr", 0.3761, 0.8859, 0.5142], ["O", 0.2073, 0.7736, 0.7724], ["O", 0.4519, 0.2313, 0.9503], ["O", 0.5398, 0.8071, 0.523], ["Zr", 0.4141, 0.0492, 0.9109], ["O", 0.2579, 0.427, 0.948], ["O", 0.2522, 0.3952, 0.8605], ["O", 0.6331, 0.6242, 0.4411], ["O", 0.6001, 0.0556, 0.893], ["O", 0.7952, 0.3238, 0.8866], ["O", 0.7334, 0.5081, 0.8222], ["Zr", 0.0456, 0.0824, 0.5337], ["O", 0.2852, 0.7768, 0.4743], ["Si", 0.9264, 0.3263, 0.9115], ["O", 0.3033, 0.2858, 0.4712], ["Zr", 0.6589, 0.4901, 0.8853], ["Si", 0.434, 0.2494, 0.6469], ["O", 0.8861, 0.8463, 0.7871], ["O", 0.234, 0.6491, 0.8886], ["O", 0.4248, 0.573, 0.058], ["Zr", 0.5687, 0.5939, 0.7934], ["O", 0.1181, 0.1362, 0.9835], ["O", 0.4833, 0.3151, 0.5276], ["Zr", 0.1683, 0.2275, 0.8392], ["O", 0.2912, 0.7449, 0.0381], ["O", 0.8094, 0.9689, 0.9646], ["O", 0.9909, 0.9735, 0.4791], ["O", 0.7924, 0.8257, 0.8991], ["Zr", 0.639, 0.4176, 0.6828], ["O", 0.1943, 0.9721, 0.544], ["Zr", 0.9297, 0.3304, 0.5928], ["O", 0.3784, 0.9429, 0.7869], ["Zr", 0.9176, 0.8101, 0.5152], ["O", 0.915, 0.3642, 0.7323], ["O", 0.4497, 0.1041, 0.6543], ["O", 0.4068, 0.9632, 0.5781], ["O", 0.7397, 0.0211, 0.7475], ["O", 0.7751, 0.7462, 0.5473], ["O", 0.3835, 0.8088, 0.6409], ["Si", 0.8781, 0.3603, 0.4989], ["O", 0.4638, 0.4714, 0.4675], ["Si", 0.6471, 0.8092, 0.5583], ["O", 0.8075, 0.4284, 0.6486], ["O", 0.0429, 0.4537, 0.5695], ["Si", 0.3537, 0.7915, 0.7814], ["O", 0.9305, 0.2915, 0.9612], ["O", 0.9535, 0.5844, 0.7438], ["O", 0.9612, 0.779, 0.9558], ["Zr", 0.9431, 0.4992, 0.6844], ["O", 0.8032, 0.4129, 0.5404], ["O", 0.5966, 0.6732, 0.8605], ["Zr", 0.2543, 0.8891, 0.6037], ["O", 0.9527, 0.4636, 0.4719], ["O", 0.5323, 0.5738, 0.6651], ["O", 0.5628, 0.3315, 0.8732], ["Si", 0.7428, 0.8727, 0.7706], ["Zr", 0.8549, 0.1876, 0.7395], ["O", 0.672, 0.9497, 0.5769], ["O", 0.4272, 0.8916, 0.8779], ["O", 0.2858, 0.4721, 0.5237], ["Zr", 0.6189, 0.3685, 0.5642], ["Zr", 0.0227, 0.0025, 0.6854], ["O", 0.0113, 0.6073, 0.8206], ["O", 0.4478, 0.1379, 0.74], ["O", 0.1128, 0.6155, 0.9803], ["O", 0.6429, 0.6418, 0.993], ["O", 0.9957, 0.4553, 0.9029], ["Zr", 0.6349, 0.8743, 0.874], ["O", 0.0123, 0.2154, 0.8899], ["O", 0.0758, 0.0682, 0.8367], ["O", 0.2895, 0.7217, 0.5718], ["O", 0.8229, 0.7774, 0.4629], ["O", 0.7972, 0.2648, 0.7964], ["Zr", 0.6003, 0.0743, 0.7053], ["Zr", 0.896, 0.4464, 0.7916], ["O", 0.5427, 0.525, 0.5765], ["O", 0.0501, 0.3649, 0.8172], ["O", 0.466, 0.3244, 0.6914], ["O", 0.296, 0.1904, 0.7923], ["Zr", 0.8215, 0.0569, 0.6085], ["Si", 0.3822, 0.3862, 0.4983], ["O", 0.3044, 0.9924, 0.9576], ["O", 0.8958, 0.1228, 0.6675], ["O", 0.2632, 0.5244, 0.6234]]}, "definitions": "The barrier for holes is the channel's valence edge less the insulator's, and that for electrons is the insulator's conduction edge less the channel's. By our own rule, the glass's valence edge passes over one filled level for every 20 anions, which in oxides usually puts it 0.2 to 0.7 eV under the highest, and with nitrogen can put it further. Its conduction edge passes over up to as many empty levels that are spread over fewer than ten atoms.", "run_times": ["r²SCAN and HSE06 on the channel's crystal in our DFT code (8 atoms): 26 s on 16 vCPUs (Intel Xeon).", "melt, quench and vibrations of the glass with PET-MAD, 6 runs (102 atoms): 1,764 to 1,959 s each on 4 vCPUs (AMD EPYC).", "r²SCAN relaxation of the glass in our DFT code, 6 runs (102 atoms): 129 to 312 s each on 16 vCPUs (AMD EPYC, Intel Xeon).", "levels of the glass in our DFT code, once with HSE06 and twice with dielectric-dependent PBE0, 6 runs (102 atoms): 191 to 314 s each on 16 vCPUs (AMD EPYC, Intel Xeon).", "melt and quench of the insulator on the channel with PET-MAD, 4 runs (224 atoms): 877 to 1,184 s each on 16 vCPUs (AMD EPYC).", "r²SCAN dynamics of the stack in our DFT code, 156 runs (224 atoms): 461 to 2,457 s each on 16 vCPUs (AMD EPYC, Intel Xeon).", "r²SCAN relaxation of the stack in our DFT code, 8 runs (224 atoms): 127 to 211 s each on 16 vCPUs (AMD EPYC)."]}